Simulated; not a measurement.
{"molecule": "Nb(O)H(OiPr)2", "what": "The cross section and rate for the ionisation of hydridodiisopropoxooxoniobium by electrons, with its polarisability, in the gas", "formula": "C6H15NbO3", "ligands": {"OiPr": "isopropoxo"}, "about": "Each species is calculated as one molecule in vacuum, in its lowest form found. Molecules are chosen to fill series, and some have never been made.", "method": {"structure": "The lowest form found of the neutral, a singlet, from starts that the learned potential OrbMol-v2 proposed. It was relaxed in ωB97X-D3(BJ), in PySCF.", "cross_section": "The binary-encounter-Bethe (BEB) model of Kim and Rudd (Phys. Rev. A 50, 3954), a formula with no fitted constant, on the binding and kinetic energies of Hartree–Fock orbitals from PySCF 2.15.1. Those are in def2-TZVP. The level with the largest share (91%) of the orbital that ωB97X-D3(BJ)'s ion lacks is moved to ωB97M-V's vertical ionisation energy, as is any that lies above that, and the others keep Hartree–Fock's energies, which are often too deep. The rates depend strongly on those levels, so they're rougher than the peak. It's the total over all the ions that a collision gives, but leaves out excitation followed by autoionisation. Orbitals of like energies are listed together. Atoms beyond Ne have that basis uncontracted, and SBKJC core potentials, after Huo and Kim (Chem. Phys. Lett. 319, 576). Ionisation from those cores is left out.", "on_G₀W₀'s_levels": "The same sum, on ωB97X-D3(BJ)'s orbitals in that basis, with their binding energies from PySCF's G₀W₀ (density-fitted, by analytic continuation), and with no level moved. Each estimates a band of the photoelectron spectrum, without spin–orbit coupling, though beyond about 20 eV a real band often breaks up into satellites. Levels that DFT puts deeper than 40 eV only keep DFT's energies, and are marked so. A level's make-up is Löwdin's, in the free atoms' orbitals.", "dipole_and_polarisability": "ωB97M-V without its VV10 term, in PySCF, with all electrons in x2c-TZVPPall and diffuse functions. The polarisability is the electronic part alone, from the dipole in small static fields."}, "checks_against_measurements": ["On 1 measured peak cross section of a transition metal's compound, BEB on Hartree–Fock's levels is off by 0.30 Å² (2.0%), but that is too few to judge. BEB on G₀W₀'s levels is off by 9.7%.", "The rates, and the cross sections away from the peak, aren't checked.", "On 23 measured first photoelectron bands of transition metals' compounds (mostly closed shells), G₀W₀ is off by a mean of 0.25 eV (2.6%) and at most 0.7 eV, which passes the limit of 5% that was set beforehand. Their deeper levels aren't checked.", "On 16 measured polarisabilities (of hydrides, halides, three metallocenes and OsO4), ωB97M-V is off by a mean of 0.31 Å³ (3.6%), which passes the limit of 6% that was set beforehand, as do its trends. It had no case like this one, so this counts as unchecked."], "vertical_ionisation_energy_eV": {"ωB97M-V": 10.35, "PBE0-D3(BJ)": 9.83, "r²SCAN-D4": 9.46, "B2GP-PLYP-D3(BJ)": 10.32}, "Hartree–Fock_orbitals_[binding_eV,kinetic_eV,electrons]": [[11.9, 30.3, 2], [12.1, 52.6, 2, "moved to the ionisation energy"], [12.2, 49.6, 2], [12.5, 47.1, 2], [12.8, 39.9, 2], [13.4, 50.9, 4], [14.0, 46.5, 2], [14.1, 35.0, 4], [14.4, 37.5, 2], [14.7, 43.6, 2], [14.9, 28.0, 4], [15.3, 39.4, 4], [16.6, 37.0, 4], [17.3, 38.8, 4], [18.2, 34.7, 4], [21.9, 41.2, 4], [25.7, 35.2, 4], [28.4, 41.6, 4], [32.3, 81.9, 2], [36.1, 70.3, 4], [48.2, 45.7, 4], [49.1, 45.3, 2], [77.6, 31.0, 2], [306.1, 435.9, 12], [559.4, 794.5, 6]], "BEB_cross_section_Å²": {"12 eV": 0.156, "15 eV": 1.52, "20 eV": 6.31, "30 eV": 14.0, "50 eV": 21.0, "70 eV": 23.1, "100 eV": 23.1, "200 eV": 19.0, "500 eV": 11.5, "1000 eV": 7.05}, "its_peak": {"eV": 84, "Å²": 23.3}, "BEB_rate_coefficient_for_Maxwellian_electrons_m³_per_s": {"kT = 2 eV": {"value": 2.4e-16, "with_the_methods'_highest_and_lowest_ionisation_energies": [2.4e-16, 2.9e-16]}, "kT = 3 eV": {"value": 2.6e-15, "with_the_methods'_highest_and_lowest_ionisation_energies": [2.6e-15, 2.9e-15]}, "kT = 5 eV": {"value": 2.2e-14, "with_the_methods'_highest_and_lowest_ionisation_energies": [2.2e-14, 2.3e-14]}, "kT = 10 eV": {"value": 1.4e-13, "with_the_methods'_highest_and_lowest_ionisation_energies": [1.4e-13, 1.4e-13]}}, "on_G₀W₀'s_levels": {"G₀W₀_levels_[binding_eV,kinetic_eV,electrons,make-up]": [[10.6, 37.8, 2, "41% H 1s, 38% O 2p"], [10.6, 58.1, 2, "66% O 2p, 22% C 2p"], [10.8, 51.9, 2, "59% O 2p, 20% H 1s"], [11.2, 51.6, 2, "50% O 2p, 28% C 2p"], [11.6, 40.9, 2, "29% C 2p, 25% O 2p"], [12.0, 53.0, 4, "64% O 2p"], [12.5, 47.1, 2, "37% O 2p, 24% C 2p"], [13.1, 35.0, 4, "50% C 2p, 32% H 1s"], [13.3, 38.0, 2, "38% C 2p, 30% H 1s"], [13.3, 43.3, 2, "35% O 2p, 30% C 2p"], [14.0, 38.1, 4, "44% C 2p, 25% H 1s"], [14.1, 29.1, 4, "58% C 2p, 36% H 1s"], [15.1, 35.6, 4, "55% C 2p, 23% O 2p"], [15.8, 37.0, 4, "54% C 2p"], [16.6, 35.1, 4, "48% C 2p, 25% O 2p"], [19.6, 43.1, 2, "26% H 1s, 26% C 2s"], [19.7, 42.0, 2, "26% C 2s, 25% H 1s"], [22.8, 36.0, 4, "48% C 2s, 32% H 1s"], [24.7, 43.5, 4, "51% C 2s, 22% H 1s"], [26.3, 83.7, 2, "80% O 2s"], [30.4, 69.8, 4, "61% O 2s"], [42.7, 45.3, 4, "95% Nb 4p", "DFT's"], [43.3, 45.0, 2, "90% Nb 4p", "DFT's"], [67.8, 31.0, 2, "96% Nb 4s", "DFT's"], [280.1, 435.5, 12, "99% C 1s", "DFT's"], [523.0, 793.8, 6, "100% O 1s", "DFT's"]], "BEB_cross_section_Å²": {"12 eV": 0.459, "15 eV": 2.92, "20 eV": 8.82, "30 eV": 17.5, "50 eV": 25.0, "70 eV": 27.0, "100 eV": 26.7, "200 eV": 21.7, "500 eV": 13.0, "1000 eV": 7.91}, "its_peak": {"eV": 80, "Å²": 27.1}, "BEB_rate_coefficient_for_Maxwellian_electrons_m³_per_s": {"kT = 2 eV": 4.2e-16, "kT = 3 eV": 4.1e-15, "kT = 5 eV": 3.1e-14, "kT = 10 eV": 1.7e-13}, "agreement": "Its first level, at 10.57 eV, is 2% above ωB97M-V's vertical ionisation energy. Its peak is 16% above that on Hartree–Fock's levels, and its rate at kT = 3 eV is 57% above theirs."}, "in_ωB97M-V": {"dipole_moment_D": 2.73, "mean_polarisability_Å³": 19.0}, "atoms_in_ωB97X-D3(BJ)_Å": "Nb 0.000 0.000 0.000; O 0.731 -1.112 -1.054; H -1.163 -0.947 0.973; C 3.349 1.356 0.071; C 2.705 0.741 1.308; C 3.189 -0.676 1.584; O 1.284 0.745 1.146; H 4.441 1.431 0.198; H 2.950 2.365 -0.112; H 3.148 0.728 -0.813; H 2.912 1.379 2.184; H 2.687 -1.090 2.472; H 2.974 -1.327 0.721; H 4.276 -0.686 1.763; C -1.795 0.491 -3.099; C -1.135 1.645 -2.356; C 0.204 2.048 -2.961; O -0.942 1.290 -0.984; H -1.133 -0.390 -3.100; H -2.747 0.217 -2.619; H -2.001 0.771 -4.144; H -1.813 2.517 -2.350; H 0.663 2.861 -2.377; H 0.074 2.395 -3.997; H 0.891 1.185 -2.969", "run_times": ["ωB97X-D3(BJ) relaxations of a neutral species, with its vibrations, and its single points in four functionals and with spin–orbit coupling, and its ions at that structure, its Hartree–Fock orbitals and its dipole in small fields, in PySCF (25 atoms): 1,468 s on 16 vCPUs (AMD EPYC).", "ωB97X-D3(BJ) single points of a neutral and its cation, with the neutral's Hartree–Fock orbitals and G0W0 levels, in PySCF (25 atoms): 223 s on 16 vCPUs (Intel Xeon)."]}